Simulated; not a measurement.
{"series": "N going under TiSi(210)", "what_changes": "the coverage", "about": "These values are gathered from the members' own records, and the series may have further members that aren't given here. A pair of members is compared in the methods that have both. The methods disagree on it if two put it in opposite orders, each by more than any stated margin, and it's otherwise too close to tell if one is within that margin. Signs are counted likewise. A percentage is null where the mean size is within the margin. Agreement between methods doesn't show that they're right.", "quantities": [{"quantity": "the shallow state's energy over that on the face, in eV", "methods_and_checks": ["Plane-wave PAW DFT in VASP 6.6.1, with its usual datasets at 450 eV. rev-vdW-DF2 made the structures, from the proposals of the learned potential PET-MAD. RPBE, BEEF-vdW and r²SCAN+rVV10 are single points on those, with all lengths scaled to each one's own lattice. The face is an ideal one, in a small cell with no other defect, and energies are electronic unless they say otherwise. The shallow zone is the first 2 to 3 Å under the face, and the deep one the next as many. The values are for one atom going under, while any others stay on the face. Our check against measurements, mostly quoted ones, had only lone atoms in pure metals, with no halogen and only two on a lattice site. It added the interstitials' zero-point energies. For the deepest H's energy against the enthalpy of solution in the bulk, in 14 cases (H), rev-vdW-DF2 was off by a mean 0.11 eV (24% of their mean size), and by 21% in the changes between them, which met our mark. The first figure is 42% in RPBE, 52% in BEEF-vdW and 23% in r²SCAN+rVV10. For the face's state against the deepest, beside the enthalpy of segregation, in 15 cases (C, S, Si and H), rev-vdW-DF2 was off by a mean 0.29 eV (23% of their mean size), and by 56% in the changes between them, which missed our mark. The first figure is 25% in RPBE, 25% in BEEF-vdW and 30% in r²SCAN+rVV10. Those on a lattice site were off by 0.70 eV (50%) and 0.75 eV (79%), against measurements that we had marked beforehand as weak. For the barriers against measured ones, most of which are of diffusion in the bulk and were set beside the inner hop's, in 15 cases (C, H, N and O), rev-vdW-DF2 was off by a mean 0.24 eV (18% of their mean size), and by 34% in the changes between them, which missed our mark. The first figure is 17% in RPBE, 19% in BEEF-vdW and 19% in r²SCAN+rVV10."], "members": [{"member": "1.0 on each nm²", "note": "The top before the shallow state isn't on PET-MAD's lowest route, which gave none in DFT, so it may be too high. DFT found no saddle between the proposed route's minima.", "rev-vdW-DF2": 0.44, "RPBE": 0.71, "BEEF-vdW": 0.71, "r²SCAN+rVV10": 0.61}, {"member": "5.1 on each nm²", "rev-vdW-DF2": 0.29, "RPBE": 0.34, "BEEF-vdW": 0.44, "r²SCAN+rVV10": 0.35}, {"member": "10.3 on each nm²", "note": "The layer has rebuilt the face, with one of the film's atoms 2.1 Å off its clean site. The film's sites are counted from that form, and other such forms may be lower. The state on the face isn't the lowest that was found. A structure with one of the layer's guests under the face lies 0.48 eV lower, in rev-vdW-DF2 on the structures' mesh, and such structures weren't sought for themselves.", "rev-vdW-DF2": -0.24, "RPBE": -0.22, "BEEF-vdW": -0.21, "r²SCAN+rVV10": -0.22}], "agreement": {"margin": 0.05, "all methods": {"on_each_member's_sign": {"agree": 3, "disagree": 0}, "on_each_pair's_order": {"agree": 3, "disagree": 0}}, "RPBE against rev-vdW-DF2": {"on_each_member's_sign": {"agree": 3, "disagree": 0}, "on_each_pair's_order": {"agree": 3, "disagree": 0}, "mean_difference": 0.113, "mean_absolute_difference_as_percent_of_the_mean_size": 35.1, "mean_absolute_difference_in_changes_between_members_as_percent_of_their_mean_size": 36.8}, "BEEF-vdW against rev-vdW-DF2": {"on_each_member's_sign": {"agree": 3, "disagree": 0}, "on_each_pair's_order": {"agree": 3, "disagree": 0}, "mean_difference": 0.15, "mean_absolute_difference_as_percent_of_the_mean_size": 46.4, "mean_absolute_difference_in_changes_between_members_as_percent_of_their_mean_size": 35.3}, "r²SCAN+rVV10 against rev-vdW-DF2": {"on_each_member's_sign": {"agree": 3, "disagree": 0}, "on_each_pair's_order": {"agree": 3, "disagree": 0}, "mean_difference": 0.0833, "mean_absolute_difference_as_percent_of_the_mean_size": 25.8, "mean_absolute_difference_in_changes_between_members_as_percent_of_their_mean_size": 22.1}}}, {"quantity": "the deep state's energy over that on the face, in eV", "methods_and_checks": ["Plane-wave PAW DFT in VASP 6.6.1, with its usual datasets at 450 eV. rev-vdW-DF2 made the structures, from the proposals of the learned potential PET-MAD. RPBE, BEEF-vdW and r²SCAN+rVV10 are single points on those, with all lengths scaled to each one's own lattice. The face is an ideal one, in a small cell with no other defect, and energies are electronic unless they say otherwise. The shallow zone is the first 2 to 3 Å under the face, and the deep one the next as many. The values are for one atom going under, while any others stay on the face. Our check against measurements, mostly quoted ones, had only lone atoms in pure metals, with no halogen and only two on a lattice site. It added the interstitials' zero-point energies. For the deepest H's energy against the enthalpy of solution in the bulk, in 14 cases (H), rev-vdW-DF2 was off by a mean 0.11 eV (24% of their mean size), and by 21% in the changes between them, which met our mark. The first figure is 42% in RPBE, 52% in BEEF-vdW and 23% in r²SCAN+rVV10. For the face's state against the deepest, beside the enthalpy of segregation, in 15 cases (C, S, Si and H), rev-vdW-DF2 was off by a mean 0.29 eV (23% of their mean size), and by 56% in the changes between them, which missed our mark. The first figure is 25% in RPBE, 25% in BEEF-vdW and 30% in r²SCAN+rVV10. Those on a lattice site were off by 0.70 eV (50%) and 0.75 eV (79%), against measurements that we had marked beforehand as weak. For the barriers against measured ones, most of which are of diffusion in the bulk and were set beside the inner hop's, in 15 cases (C, H, N and O), rev-vdW-DF2 was off by a mean 0.24 eV (18% of their mean size), and by 34% in the changes between them, which missed our mark. The first figure is 17% in RPBE, 19% in BEEF-vdW and 19% in r²SCAN+rVV10."], "members": [{"member": "1.0 on each nm²", "note": "The top before the shallow state isn't on PET-MAD's lowest route, which gave none in DFT, so it may be too high. DFT found no saddle between the proposed route's minima.", "rev-vdW-DF2": 1.12, "RPBE": 1.36, "BEEF-vdW": 1.36, "r²SCAN+rVV10": 1.31}, {"member": "5.1 on each nm²", "rev-vdW-DF2": 0.95, "RPBE": 0.98, "BEEF-vdW": 1.08, "r²SCAN+rVV10": 1.05}, {"member": "10.3 on each nm²", "note": "The layer has rebuilt the face, with one of the film's atoms 2.1 Å off its clean site. The film's sites are counted from that form, and other such forms may be lower. The state on the face isn't the lowest that was found. A structure with one of the layer's guests under the face lies 0.48 eV lower, in rev-vdW-DF2 on the structures' mesh, and such structures weren't sought for themselves.", "rev-vdW-DF2": 0.58, "RPBE": 0.67, "BEEF-vdW": 0.76, "r²SCAN+rVV10": 0.85}], "agreement": {"margin": 0.05, "all methods": {"on_each_member's_sign": {"agree": 3, "disagree": 0}, "on_each_pair's_order": {"agree": 3, "disagree": 0}}, "RPBE against rev-vdW-DF2": {"on_each_member's_sign": {"agree": 3, "disagree": 0}, "on_each_pair's_order": {"agree": 3, "disagree": 0}, "mean_difference": 0.12, "mean_absolute_difference_as_percent_of_the_mean_size": 13.6, "mean_absolute_difference_in_changes_between_members_as_percent_of_their_mean_size": 38.9}, "BEEF-vdW against rev-vdW-DF2": {"on_each_member's_sign": {"agree": 3, "disagree": 0}, "on_each_pair's_order": {"agree": 3, "disagree": 0}, "mean_difference": 0.183, "mean_absolute_difference_as_percent_of_the_mean_size": 20.8, "mean_absolute_difference_in_changes_between_members_as_percent_of_their_mean_size": 20.4}, "r²SCAN+rVV10 against rev-vdW-DF2": {"on_each_member's_sign": {"agree": 3, "disagree": 0}, "on_each_pair's_order": {"agree": 3, "disagree": 0}, "mean_difference": 0.187, "mean_absolute_difference_as_percent_of_the_mean_size": 21.1, "mean_absolute_difference_in_changes_between_members_as_percent_of_their_mean_size": 31.5}}}, {"quantity": "the barrier from the face to the shallow state, in eV", "methods_and_checks": ["Plane-wave PAW DFT in VASP 6.6.1, with its usual datasets at 450 eV. rev-vdW-DF2 made the structures, from the proposals of the learned potential PET-MAD. RPBE, BEEF-vdW and r²SCAN+rVV10 are single points on those, with all lengths scaled to each one's own lattice. The face is an ideal one, in a small cell with no other defect, and energies are electronic unless they say otherwise. The shallow zone is the first 2 to 3 Å under the face, and the deep one the next as many. The values are for one atom going under, while any others stay on the face. Our check against measurements, mostly quoted ones, had only lone atoms in pure metals, with no halogen and only two on a lattice site. It added the interstitials' zero-point energies. For the deepest H's energy against the enthalpy of solution in the bulk, in 14 cases (H), rev-vdW-DF2 was off by a mean 0.11 eV (24% of their mean size), and by 21% in the changes between them, which met our mark. The first figure is 42% in RPBE, 52% in BEEF-vdW and 23% in r²SCAN+rVV10. For the face's state against the deepest, beside the enthalpy of segregation, in 15 cases (C, S, Si and H), rev-vdW-DF2 was off by a mean 0.29 eV (23% of their mean size), and by 56% in the changes between them, which missed our mark. The first figure is 25% in RPBE, 25% in BEEF-vdW and 30% in r²SCAN+rVV10. Those on a lattice site were off by 0.70 eV (50%) and 0.75 eV (79%), against measurements that we had marked beforehand as weak. For the barriers against measured ones, most of which are of diffusion in the bulk and were set beside the inner hop's, in 15 cases (C, H, N and O), rev-vdW-DF2 was off by a mean 0.24 eV (18% of their mean size), and by 34% in the changes between them, which missed our mark. The first figure is 17% in RPBE, 19% in BEEF-vdW and 19% in r²SCAN+rVV10."], "members": [{"member": "1.0 on each nm²", "note": "The top before the shallow state isn't on PET-MAD's lowest route, which gave none in DFT, so it may be too high. DFT found no saddle between the proposed route's minima.", "rev-vdW-DF2": 1.12, "RPBE": 1.39, "BEEF-vdW": 1.4, "r²SCAN+rVV10": 1.39}, {"member": "5.1 on each nm²", "rev-vdW-DF2": 1.14, "RPBE": 1.14, "BEEF-vdW": 1.2, "r²SCAN+rVV10": 1.22}, {"member": "10.3 on each nm²", "note": "The layer has rebuilt the face, with one of the film's atoms 2.1 Å off its clean site. The film's sites are counted from that form, and other such forms may be lower. The state on the face isn't the lowest that was found. A structure with one of the layer's guests under the face lies 0.48 eV lower, in rev-vdW-DF2 on the structures' mesh, and such structures weren't sought for themselves.", "rev-vdW-DF2": 0.87, "RPBE": 0.82, "BEEF-vdW": 0.87, "r²SCAN+rVV10": 1.03}], "agreement": {"margin": 0.05, "all methods": {"on_each_member's_sign": {"agree": 3, "disagree": 0}, "on_each_pair's_order": {"agree": 2, "disagree": 0, "too_close_to_tell": 1}}, "RPBE against rev-vdW-DF2": {"on_each_member's_sign": {"agree": 3, "disagree": 0}, "on_each_pair's_order": {"agree": 2, "disagree": 0, "too_close_to_tell": 1}, "mean_difference": 0.0733, "mean_absolute_difference_as_percent_of_the_mean_size": 10.2, "mean_absolute_difference_in_changes_between_members_as_percent_of_their_mean_size": 118.5}, "BEEF-vdW against rev-vdW-DF2": {"on_each_member's_sign": {"agree": 3, "disagree": 0}, "on_each_pair's_order": {"agree": 2, "disagree": 0, "too_close_to_tell": 1}, "mean_difference": 0.113, "mean_absolute_difference_as_percent_of_the_mean_size": 10.9, "mean_absolute_difference_in_changes_between_members_as_percent_of_their_mean_size": 103.7}, "r²SCAN+rVV10 against rev-vdW-DF2": {"on_each_member's_sign": {"agree": 3, "disagree": 0}, "on_each_pair's_order": {"agree": 2, "disagree": 0, "too_close_to_tell": 1}, "mean_difference": 0.17, "mean_absolute_difference_as_percent_of_the_mean_size": 16.3, "mean_absolute_difference_in_changes_between_members_as_percent_of_their_mean_size": 70.4}}}, {"quantity": "the barrier from the shallow state to the deep state, in eV", "methods_and_checks": ["Plane-wave PAW DFT in VASP 6.6.1, with its usual datasets at 450 eV. rev-vdW-DF2 made the structures, from the proposals of the learned potential PET-MAD. RPBE, BEEF-vdW and r²SCAN+rVV10 are single points on those, with all lengths scaled to each one's own lattice. The face is an ideal one, in a small cell with no other defect, and energies are electronic unless they say otherwise. The shallow zone is the first 2 to 3 Å under the face, and the deep one the next as many. The values are for one atom going under, while any others stay on the face. Our check against measurements, mostly quoted ones, had only lone atoms in pure metals, with no halogen and only two on a lattice site. It added the interstitials' zero-point energies. For the deepest H's energy against the enthalpy of solution in the bulk, in 14 cases (H), rev-vdW-DF2 was off by a mean 0.11 eV (24% of their mean size), and by 21% in the changes between them, which met our mark. The first figure is 42% in RPBE, 52% in BEEF-vdW and 23% in r²SCAN+rVV10. For the face's state against the deepest, beside the enthalpy of segregation, in 15 cases (C, S, Si and H), rev-vdW-DF2 was off by a mean 0.29 eV (23% of their mean size), and by 56% in the changes between them, which missed our mark. The first figure is 25% in RPBE, 25% in BEEF-vdW and 30% in r²SCAN+rVV10. Those on a lattice site were off by 0.70 eV (50%) and 0.75 eV (79%), against measurements that we had marked beforehand as weak. For the barriers against measured ones, most of which are of diffusion in the bulk and were set beside the inner hop's, in 15 cases (C, H, N and O), rev-vdW-DF2 was off by a mean 0.24 eV (18% of their mean size), and by 34% in the changes between them, which missed our mark. The first figure is 17% in RPBE, 19% in BEEF-vdW and 19% in r²SCAN+rVV10."], "members": [{"member": "1.0 on each nm²", "note": "The top before the shallow state isn't on PET-MAD's lowest route, which gave none in DFT, so it may be too high. DFT found no saddle between the proposed route's minima.", "rev-vdW-DF2": 1.49, "RPBE": 1.36, "BEEF-vdW": 1.43, "r²SCAN+rVV10": 1.49}, {"member": "5.1 on each nm²", "rev-vdW-DF2": 1.77, "RPBE": 1.62, "BEEF-vdW": 1.68, "r²SCAN+rVV10": 1.77}, {"member": "10.3 on each nm²", "note": "The layer has rebuilt the face, with one of the film's atoms 2.1 Å off its clean site. The film's sites are counted from that form, and other such forms may be lower. The state on the face isn't the lowest that was found. A structure with one of the layer's guests under the face lies 0.48 eV lower, in rev-vdW-DF2 on the structures' mesh, and such structures weren't sought for themselves.", "rev-vdW-DF2": 2.05, "RPBE": 2.0, "BEEF-vdW": 2.15, "r²SCAN+rVV10": 2.27}], "agreement": {"margin": 0.05, "all methods": {"on_each_member's_sign": {"agree": 3, "disagree": 0}, "on_each_pair's_order": {"agree": 3, "disagree": 0}}, "RPBE against rev-vdW-DF2": {"on_each_member's_sign": {"agree": 3, "disagree": 0}, "on_each_pair's_order": {"agree": 3, "disagree": 0}, "mean_difference": -0.11, "mean_absolute_difference_as_percent_of_the_mean_size": 6.2, "mean_absolute_difference_in_changes_between_members_as_percent_of_their_mean_size": 17.9}, "BEEF-vdW against rev-vdW-DF2": {"on_each_member's_sign": {"agree": 3, "disagree": 0}, "on_each_pair's_order": {"agree": 3, "disagree": 0}, "mean_difference": -0.0167, "mean_absolute_difference_as_percent_of_the_mean_size": 4.7, "mean_absolute_difference_in_changes_between_members_as_percent_of_their_mean_size": 33.9}, "r²SCAN+rVV10 against rev-vdW-DF2": {"on_each_member's_sign": {"agree": 3, "disagree": 0}, "on_each_pair's_order": {"agree": 3, "disagree": 0}, "mean_difference": 0.0733, "mean_absolute_difference_as_percent_of_the_mean_size": 4.1, "mean_absolute_difference_in_changes_between_members_as_percent_of_their_mean_size": 39.3}}}]}